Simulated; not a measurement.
{"material": "amorphous SiO₂/largely crystalline HfO₂ with an oxide layer of 75% In and 25% La", "family": "dipole layers between amorphous silica and largely crystalline hafnia", "design": {"dopant": "La", "codopant": "In", "share": 75}, "added_cations_1e14_per_cm2": {"In": 5.44, "La": 1.81}, "method": "Learned potentials made this structure. NEP89 quenched the two films, and PET-MAD relaxed them, and then, with every mass set to 25 u, melted the middle of the stack at 5000 K, held it at 3200 K for 4.5 ps, cooled it to 1400 K in 9 ps and then to 100 K, and relaxed it. r²SCAN at 500 eV (PAW, Γ point, dipole correction) then relaxed it for up to 12 steps, towards 0.12 eV/Å. Atoms tagged 0 stayed where the potentials put them, and those tagged 2 moved as one body. The undoped stacks' and crystalline oxides' values were calculated beforehand in the DFT code, with the same PAW files. A threshold shift is the vacuum step of a blank, which is the same stack with a layer of HfO₂, less this stack's.", "check_against_measurements": "This method missed its check: for six elements, differences between mean shifts were 0.32 V off, where 0.25 was allowed and predicting no change gives 0.44. That supports a large change's direction, and not its size. The other quantities are unchecked. No measured shift was compared for In.", "limits": "There is no silicon channel, gate metal or fixed charge, and the layer was put at the interface by hand. The potentials have no explicit long-range electrostatics. PET-MAD's energies favour large dipoles more than r²SCAN's do, so it probably exaggerates differences between layers. The slab's free faces can set its gap. The melt's height is fixed by an assumed volume for each oxide, which the added thickness mostly repeats.", "note": "This is one small glass. Its step scatters from glass to glass by 0.6 to 1.2 V, depending on the layer, so only the mean of many is a prediction. A state's shares are as the DFT code divides it among the atoms, and another division would give other shares.", "zero_of_the_shifts": "The blank only adds HfO₂ to HfO₂, which should shift nothing, yet its vacuum step lies 0.26 ± 0.05 V from that of the stack with no layer, for an unknown cause. So the zero of these shifts is unsure by about that much, and those from the blank were mostly more negative than the measured ones. This layer's mean shift is negative from the blank and positive from the stack with no layer, so the calculation doesn't show which way it moves a threshold.", "threshold_shift_of_all_cells_V": {"mean": -0.252, "standard_error": 0.069, "cells": 127, "mean_from_the_stack_with_no_layer": 0.016}, "r2SCAN": {"vacuum_step_hafnia_less_silica_eV": -1.012, "slab_gap_eV": 3.244, "highest_filled_state_shares": {"O": 0.95, "Si": 0.0, "Hf": 0.0, "In": 0.04, "La": 0.0}, "lowest_empty_state_shares": {"O": 0.56, "Si": 0.06, "Hf": 0.02, "In": 0.34, "La": 0.01}, "threshold_shift_V": 0.278, "largest_force_left_eV_per_angstrom": 0.113, "dopants": {"In": {"effective_coordination_number": 4.54, "oxygen_bond_angstrom": 2.112, "share_of_its_oxygens_on_Si": 0.45, "share_of_its_oxygens_on_Hf": 0.5}, "La": {"effective_coordination_number": 6.04, "oxygen_bond_angstrom": 2.516, "share_of_its_oxygens_on_Si": 0.15, "share_of_its_oxygens_on_Hf": 0.77}}, "Si_O_Si_bridges": 43, "oxygens_on_one_Si": 10, "O_O_bonds": 0}, "structure_from_the_learned_potentials": {"cell_angstrom": [10.5, 10.5, 29.0], "elements": "O O Si O O O O O O O Si O O O Si Si O O Si Si O O Si Si O O Si O Si Si O Si Si Si Si Si O Si Si O Si O Si O O O O O Si O O O O O O Si O O O O O O O Si O O Si O O O O O O Hf Hf Hf O O O Hf O O O O O Hf O O O Hf Hf Hf O O O Hf O O O O O Hf O O O O O O O Hf O O O O Hf O Hf O O Hf Hf O O O Hf O O O O O Hf O Hf Hf Hf Hf O Hf O O O Hf O Hf O O O O In O In La In O In O O In La O O O O In", "tags": "10100010110100101111011010000011100011111111101011110000100000100001011122112221211122111112122221211212212122121111121221112222222111121112222111111111111111111111", "positions_angstrom": [[8.522, 8.858, 9.917], [10.096, 2.97, 5.988], [1.08, 10.075, 11.176], [10.276, 7.886, 8.111], [8.275, 9.634, 7.467], [0.673, 5.413, 7.229], [8.237, 4.643, 10.392], [6.567, 9.819, 5.323], [1.248, 6.173, 9.663], [8.443, 2.119, 10.318], [7.968, 6.648, 6.337], [9.719, 2.632, 14.059], [10.433, 0.871, 7.532], [6.603, 4.826, 8.329], [6.327, 7.325, 11.888], [10.237, 1.318, 5.977], [3.871, 3.134, 13.688], [7.066, 2.646, 12.609], [7.227, 1.667, 11.361], [1.708, 6.267, 11.238], [8.426, 7.992, 5.481], [5.737, 1.62, 10.634], [2.012, 9.824, 15.115], [3.906, 7.888, 7.887], [3.257, 6.848, 11.26], [9.047, 0.356, 5.353], [1.273, 0.52, 8.363], [5.052, 3.951, 6.507], [8.095, 9.594, 5.855], [8.754, 8.41, 8.419], [5.446, 4.175, 10.491], [3.732, 8.384, 10.959], [4.684, 2.76, 10.125], [2.573, 0.771, 5.823], [4.541, 2.48, 6.958], [5.128, 10.182, 5.988], [2.519, 9.346, 11.508], [1.642, 2.406, 10.554], [8.546, 9.325, 11.459], [7.759, 8.101, 12.256], [6.718, 5.07, 9.926], [5.16, 8.489, 11.731], [3.203, 2.022, 14.671], [3.187, 2.877, 10.828], [2.084, 4.96, 12.238], [2.347, 10.496, 7.259], [1.12, 0.074, 16.299], [4.578, 6.407, 7.738], [9.291, 3.459, 9.963], [0.304, 3.407, 10.723], [6.5, 6.589, 10.431], [0.741, 8.882, 14.62], [7.896, 7.128, 7.906], [5.435, 1.147, 6.67], [3.135, 2.264, 6.162], [9.962, 4.317, 6.95], [7.657, 0.14, 11.731], [4.354, 2.448, 8.564], [2.32, 7.533, 7.648], [6.473, 6.124, 5.979], [8.878, 5.3, 6.226], [1.109, 0.936, 5.142], [3.994, 8.554, 9.368], [0.96, 6.769, 8.123], [9.624, 3.639, 8.397], [4.681, 8.892, 6.873], [5.628, 5.337, 7.13], [1.692, 1.926, 9.021], [3.78, 10.468, 5.064], [0.689, 7.205, 12.001], [1.286, 1.159, 11.544], [0.966, 9.969, 9.546], [5.721, 5.739, 21.926], [6.976, 2.237, 23.507], [8.656, 3.932, 18.426], [6.272, 1.982, 19.727], [8.444, 5.741, 22.112], [5.722, 2.237, 21.925], [5.684, 0.488, 23.882], [4.121, 7.302, 16.482], [5.682, 7.494, 23.881], [2.78, 3.494, 17.528], [4.148, 5.673, 15.294], [5.871, 6.169, 12.932], [0.429, 3.989, 23.874], [9.561, 7.489, 22.4], [10.467, 9.078, 18.296], [7.567, 5.622, 18.137], [10.218, 3.242, 17.185], [1.251, 4.716, 16.863], [8.531, 9.036, 19.362], [6.978, 9.236, 23.507], [4.766, 2.293, 18.55], [3.197, 2.24, 22.121], [5.725, 9.234, 21.924], [9.559, 3.989, 22.399], [0.43, 0.488, 23.874], [7.468, 2.341, 18.075], [8.446, 9.238, 22.113], [6.921, 3.939, 19.959], [9.14, 7.531, 15.357], [4.308, 7.492, 22.411], [9.707, 0.038, 20.238], [8.126, 7.487, 23.93], [2.871, 3.989, 23.933], [4.926, 5.922, 18.172], [5.683, 3.991, 23.882], [1.73, 4.563, 19.565], [8.124, 3.989, 23.926], [1.721, 9.238, 23.507], [9.574, 4.232, 20.175], [0.429, 7.489, 23.874], [4.647, 0.502, 20.36], [4.752, 8.947, 17.923], [6.238, 5.835, 19.75], [1.771, 2.794, 15.135], [2.918, 2.694, 19.329], [0.472, 5.733, 21.917], [1.025, 5.482, 15.059], [1.722, 5.737, 23.506], [6.978, 5.739, 23.507], [9.55, 7.535, 20.315], [4.157, 4.225, 20.254], [2.49, 6.33, 17.483], [9.56, 0.49, 22.401], [3.194, 9.242, 22.121], [2.87, 0.49, 23.936], [3.195, 5.741, 22.12], [0.469, 2.237, 21.919], [8.126, 0.488, 23.929], [4.31, 0.49, 22.412], [1.98, 0.857, 19.513], [9.889, 9.172, 16.336], [1.022, 9.677, 19.887], [5.339, 9.185, 19.792], [4.311, 3.992, 22.41], [4.381, 1.699, 15.754], [3.17, 6.008, 19.389], [4.474, 7.328, 20.323], [0.471, 9.234, 21.919], [8.442, 2.238, 22.113], [1.723, 2.239, 23.505], [2.869, 7.489, 23.934], [0.203, 5.947, 19.798], [6.927, 10.43, 19.234], [10.228, 5.644, 17.891], [8.824, 0.248, 15.92], [9.504, 5.229, 13.15], [4.072, 5.155, 13.231], [8.087, 8.69, 17.43], [10.451, 6.966, 13.872], [5.119, 3.732, 16.589], [10.368, 1.735, 15.777], [6.943, 7.787, 19.844], [0.704, 3.978, 13.534], [5.984, 7.87, 15.856], [3.167, 8.803, 15.595], [7.554, 6.574, 16.245], [6.364, 10.068, 16.608], [10.132, 9.625, 11.821], [7.17, 4.604, 15.537], [1.744, 7.424, 19.881], [2.64, 0.521, 14.184], [8.058, 3.933, 13.791]]}, "structure_after_r2SCAN": {"cell_angstrom": [10.5, 10.5, 29.0], "elements": "O O Si O O O O O O O Si O O O Si Si O O Si Si O O Si Si O O Si O Si Si O Si Si Si Si Si O Si Si O Si O Si O O O O O Si O O O O O O Si O O O O O O O Si O O Si O O O O O O Hf Hf Hf O O O Hf O O O O O Hf O O O Hf Hf Hf O O O Hf O O O O O Hf O O O O O O O Hf O O O O Hf O Hf O O Hf Hf O O O Hf O O O O O Hf O Hf Hf Hf Hf O Hf O O O Hf O Hf O O O O In O In La In O In O O In La O O O O In", "tags": "10100010110100101111011010000011100011111111101011110000100000100001011122112221211122111112122221211212212122121111121221112222222111121112222111111111111111111111", "positions_angstrom": [[8.49, 8.903, 9.896], [10.096, 2.97, 5.988], [1.098, 10.053, 11.153], [10.276, 7.886, 8.111], [8.275, 9.634, 7.467], [0.673, 5.413, 7.229], [8.215, 4.625, 10.386], [6.567, 9.819, 5.323], [1.281, 6.156, 9.628], [8.439, 2.108, 10.305], [7.968, 6.648, 6.337], [9.571, 2.909, 13.958], [10.433, 0.871, 7.532], [6.603, 4.826, 8.329], [6.393, 7.333, 11.858], [10.237, 1.318, 5.977], [4.037, 3.328, 13.751], [7.068, 2.723, 12.589], [7.223, 1.712, 11.372], [1.737, 6.304, 11.184], [8.426, 7.992, 5.481], [5.737, 1.647, 10.635], [1.892, 10.061, 14.874], [3.906, 7.888, 7.887], [3.313, 6.848, 11.248], [9.047, 0.356, 5.353], [1.273, 0.52, 8.363], [5.052, 3.951, 6.507], [8.095, 9.594, 5.855], [8.754, 8.41, 8.419], [5.411, 4.21, 10.477], [3.779, 8.399, 10.957], [4.675, 2.772, 10.125], [2.573, 0.771, 5.823], [4.541, 2.48, 6.958], [5.128, 10.182, 5.988], [2.566, 9.364, 11.486], [1.634, 2.4, 10.549], [8.537, 9.382, 11.431], [7.795, 8.137, 12.229], [6.708, 5.08, 9.92], [5.2, 8.477, 11.741], [3.182, 2.162, 14.535], [3.183, 2.859, 10.838], [2.064, 4.99, 12.141], [2.347, 10.496, 7.259], [1.025, 0.339, 16.055], [4.578, 6.407, 7.738], [9.281, 3.448, 9.958], [0.289, 3.396, 10.721], [6.526, 6.616, 10.389], [0.605, 9.165, 14.36], [7.896, 7.128, 7.906], [5.435, 1.147, 6.67], [3.135, 2.264, 6.162], [9.962, 4.317, 6.95], [7.637, 0.178, 11.76], [4.354, 2.448, 8.564], [2.32, 7.533, 7.648], [6.473, 6.124, 5.979], [8.878, 5.3, 6.226], [1.109, 0.936, 5.142], [4.026, 8.551, 9.366], [0.96, 6.769, 8.123], [9.624, 3.639, 8.397], [4.681, 8.892, 6.873], [5.628, 5.337, 7.13], [1.687, 1.93, 9.013], [3.78, 10.468, 5.064], [0.773, 7.327, 11.892], [1.281, 1.139, 11.504], [0.996, 9.942, 9.525], [5.49, 6.234, 21.64], [6.744, 2.732, 23.221], [8.424, 4.371, 18.127], [6.07, 2.42, 19.462], [8.213, 6.236, 21.826], [5.49, 2.732, 21.639], [5.452, 0.983, 23.596], [4.035, 7.608, 16.247], [5.451, 7.988, 23.596], [2.556, 3.816, 17.238], [4.069, 5.946, 15.091], [5.997, 6.126, 12.867], [0.198, 4.484, 23.588], [9.329, 7.984, 22.114], [10.257, 9.503, 18.028], [7.377, 6.097, 17.944], [10.073, 3.606, 17.019], [1.069, 5.136, 16.74], [8.31, 9.494, 19.051], [6.747, 9.73, 23.221], [4.554, 2.811, 18.35], [2.965, 2.735, 21.835], [5.493, 9.729, 21.638], [9.327, 4.484, 22.113], [0.198, 0.983, 23.588], [7.182, 2.816, 17.746], [8.214, 9.733, 21.827], [6.718, 4.372, 19.691], [9.03, 7.833, 15.124], [4.077, 7.987, 22.126], [9.481, 0.508, 19.938], [7.894, 7.982, 23.644], [2.639, 4.484, 23.648], [4.731, 6.33, 17.938], [5.451, 4.486, 23.596], [1.485, 5.027, 19.2], [7.892, 4.484, 23.64], [1.49, 9.733, 23.221], [9.338, 4.712, 19.891], [0.197, 7.984, 23.588], [4.454, 0.97, 20.068], [4.599, 9.32, 17.615], [6.042, 6.286, 19.503], [1.723, 2.919, 14.825], [2.691, 3.135, 19.071], [0.241, 6.228, 21.632], [0.905, 5.714, 14.869], [1.491, 6.232, 23.22], [6.746, 6.234, 23.221], [9.322, 8.011, 20.034], [3.904, 4.721, 19.998], [2.312, 6.746, 17.235], [9.328, 0.985, 22.115], [2.962, 9.736, 21.835], [2.638, 0.984, 23.65], [2.963, 6.236, 21.834], [0.237, 2.732, 21.633], [7.894, 0.982, 23.643], [4.079, 0.985, 22.127], [1.77, 1.291, 19.257], [9.736, 9.502, 16.067], [0.794, 10.121, 19.613], [5.138, 9.648, 19.481], [4.079, 4.486, 22.124], [4.314, 1.768, 15.666], [2.954, 6.48, 19.152], [4.249, 7.827, 20.04], [0.24, 9.729, 21.633], [8.211, 2.733, 21.827], [1.492, 2.733, 23.22], [2.637, 7.984, 23.649], [-0.051, 6.416, 19.518], [6.722, 10.887, 18.907], [9.969, 6.084, 17.611], [8.698, 0.599, 15.688], [9.41, 5.46, 12.937], [4.06, 5.294, 13.095], [7.916, 9.037, 17.134], [10.338, 7.19, 13.69], [5.006, 4.008, 16.332], [10.292, 2.053, 15.663], [6.724, 8.264, 19.571], [0.581, 4.174, 13.399], [5.844, 8.211, 15.53], [3.007, 9.005, 15.333], [7.418, 6.96, 16.026], [6.165, 10.482, 16.226], [10.12, 9.658, 11.768], [7.176, 4.897, 15.483], [1.511, 7.884, 19.609], [2.65, 0.695, 13.959], [7.928, 4.233, 13.654]]}, "run_times": ["melt and quench of 2 cells with the learned potential PET-MAD, 64 runs (164 atoms): 2,007 to 5,425 s each on 4 vCPUs (AMD EPYC, Intel Xeon).", "r²SCAN relaxation, 127 runs (164 atoms): 134 to 1,088 s each on 16 vCPUs (AMD EPYC, Intel Xeon).", "HSE06 single point, 4 runs (164 atoms): 428 to 749 s each on 16 vCPUs (AMD EPYC)."]}